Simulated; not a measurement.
{"formula": "Sr2CoO2Cl2", "space_group": "I4/mmm", "property": "quasiparticle band gap", "method": {"name": "G₀W₀ from r²SCAN, without phonons or spin–orbit coupling, but for the values that name the coupling", "program": "VASP 6.6.1", "known_error": "In our tests on 16 magnetic insulators of 3d metals, G₀W₀ from r²SCAN missed the measured gap, mostly an optical one, by 0.35 eV on average and by 1.1 at worst, and was usually too narrow."}, "notes": ["The d orbitals of Co are filled as in the ground state, but neither r²SCAN nor G₀W₀ has a U.", "Whether the gap is direct is judged in the zone of the magnetic cell, which is twice as large as the crystal's primitive cell and folds its bands.", "Excitations within a partly filled d shell can absorb light far below this gap.", "VASP gives the quasiparticle levels, in the ground state's magnetic order, and our own scripts extrapolate them in k-points and basis and interpolate them between k-points.", "The remaining notes are on the crystal's structure and ground state.", "r²SCAN+U can choose the wrong magnetic order, or give one to a crystal that really has none."], "caution": "Some of these results are doubtful; see the notes after them.", "structure": {"cell": {"a": 4.057, "c": 15.214}, "sites": [["Sr", "4e", 0, 0, 0.3927], ["Co", "2a", 0, 0, 0], ["O", "4c", 0, 0.5, 0], ["Cl", "4e", 0, 0, 0.1799]], "relaxed_in": "r²SCAN+U (U = 2.3 eV on Co)", "starting_structure": "a calculated one from the Materials Project"}, "values": {"band_gap_eV": 3.24, "gap_type": "direct, or nearly so", "least_direct_gap_eV": 3.24, "numerical_error_eV": 0.24, "band_gap_with_spin_orbit_eV": 3.21, "band_gap_in_r²SCAN_eV": 1.56, "quasiparticle_weight_at_valence_top": 0.69, "quasiparticle_weight_at_conduction_bottom": 0.67}, "ground_state": {"method": "r²SCAN+U", "program": "our DFT code", "energy_above_hull_meV_per_atom": 0, "band_gap_eV": 2.88, "magnetic_order": "antiferromagnetic"}, "notes_on_the_results": {"notes": ["Other k-points, in another valley or along a flat band, lie so near an edge in energy that whether the gap is direct is too close to tell.", "In r²SCAN+U the valence-band top lies elsewhere.", "By their charge within the atoms' spheres, the states at the top are 73% Co d and 17% O p, and those at the bottom 81% Co d. In these runs r²SCAN's own gap is 1.56 eV. The electrons' permittivity ε∞, in the RPA on r²SCAN's orbitals, is 3.8 on the finest mesh, and 3.5 on the one before. The quasiparticles' weights Z are 0.69 at the top and 0.67 at the bottom.", "Convergence: meshes of 4 and 8 k-points, with the screening and the empty bands cut off at 100 eV, put the two edge states 3.61 eV apart. Extrapolating the mesh changes that by +0.01 eV, and extrapolating the basis by −0.38 eV. These steps are numerical, and only their sum is G₀W₀'s gap. The basis's effect was found on a coarse mesh, in the chemical cell with parallel spins, with cutoffs of up to 400 eV, and carried to these states by a fit on their orbitals. The gap's numerical error is about ±0.24 eV, mostly from the basis.", "With spin–orbit coupling and the spins along c, the gap is 3.21 eV. The shifts are those of like states in self-consistent r²SCAN+U, at the edges' k-points and others near them in energy. That run has a U of 4 eV, starts from the collinear filling of the d orbitals, and tries no other."]}, "run_times": {"this_property": ["VASP, G₀W₀@r²SCAN quasiparticle energies with ground states in r²SCAN+U and r²SCAN, 4 runs (spin-polarised): from 2.4 min (7 atoms, 9 k-points, 320 bands, 100 eV screening cutoff) to 16 min (7 atoms, 9 k-points, 1,216 bands, 260 eV screening cutoff) on 16 vCPUs, summing to 42 min.", "VASP, G₀W₀@r²SCAN quasiparticle energies with ground states in r²SCAN+U and r²SCAN (7 atoms, 9 k-points, 2,304 bands, 400 eV screening cutoff, spin-polarised): 2.6 h on 32 vCPUs (AMD EPYC).", "VASP, r²SCAN+U band energies with and without spin–orbit coupling, including ground states in r²SCAN+U and r²SCAN (14 atoms, 4 k-points, spin-polarised): 15 min on 16 vCPUs (AMD EPYC).", "Together these used 100 vCPU-hours."]}}